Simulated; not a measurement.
{"formula": "BaHo2CuO5", "space_group": "Pnma", "property": "Bader charges", "method": {"name": "r²SCAN+U (U = 3 eV on Cu), with Bader's analysis of the density", "program": "our DFT code", "known_error": "In our tests on ten compounds of lanthanides with 4f in the core, our DFT code's charge on the lanthanide was 0.03 to 0.08 e higher than VASP's, and no other element's differed by more."}, "notes": ["Sites are numbered by element in the order of the structure's list, and are given only where an element's atoms differ by 0.05 e or more.", "A Bader charge is not an oxidation state: in a salt it's usually smaller, and in an alloy it also counts how the atoms share the space.", "Our own script averages the atoms' charges, and gives any maximum of the density on a bond between two like atoms of a non-metal or metalloid to those atoms.", "The remaining notes are on the crystal's structure and ground state.", "Ho is calculated as trivalent, with its 4f electrons held in the core, so their moment and levels are left out. Its PAW file is pslibrary's, regenerated with an added f projector that was set by agreement with VASP.", "In our tests on ten oxides and oxychlorides of divalent Cu, the gap in r²SCAN with a U missed measured ones by 0.4 eV on average, and was from 1.0 too narrow to 0.4 too wide.", "r²SCAN+U can choose the wrong magnetic order, or give one to a crystal that really has none."], "structure": {"cell": {"a": 12.109, "b": 5.638, "c": 7.105}, "sites": [["Ba", "4c", 0.0954, 0.25, 0.0698], ["Ho", "4c", 0.2119, 0.25, 0.616], ["Ho", "4c", 0.426, 0.25, 0.8972], ["Cu", "4c", 0.3399, 0.25, 0.286], ["O", "4c", 0.3995, 0.25, 0.5827], ["O", "8d", 0.0677, 0.5059, 0.6635], ["O", "8d", 0.2275, 0.0037, 0.3569]], "relaxed_in": "r²SCAN+U (U = 3 eV on Cu)", "starting_structure": "a measured one from the Crystallography Open Database"}, "values": {"mean_charges_e": {"Ba": 1.54, "Ho": 2.15, "Cu": 1.07, "O": -1.38}, "charges_of_unlike_sites_e": {"O1": -1.42, "O2": -1.37, "O3": -1.38}, "mean_basin_volumes_Å3": {"Ba": 22.4, "Ho": 12.5, "Cu": 9.7, "O": 12.8}}, "ground_state": {"method": "r²SCAN+U", "program": "our DFT code", "energy_above_hull_meV_per_atom": 0, "magnetic_order_without_4f_moments": "antiferromagnetic"}, "run_times": {"this_property": ["Our DFT code, r²SCAN+U single point with Bader charges (72 atoms, 48 k-points, spin-polarised): 6.2 min on 16 vCPUs (AMD EPYC)."]}}